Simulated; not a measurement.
{"formula": "Fe2Ga2S5", "space_group": "P-3m1", "property": "altermagnetism and spin splitting", "method": {"name": "r²SCAN+rVV10", "program": "dft", "known_error": "Its classing of a given order agreed with a second analysis for all 137 antiferromagnets in our tests, so it is as sure as the calculated order and structure."}, "notes": ["These values belong to the calculated collinear order, which may well not be the real one, and another order would have others.", "The remaining notes are on the crystal's structure and ground state.", "r²SCAN's large moments can open a gap in a chalcogenide or pnictide of Fe, Co or Ni that is really a metal, as FeSe is, though a real gap may also be over twice as wide.", "r²SCAN+rVV10 can choose the wrong magnetic order, or give one to a crystal that really has none."], "caution": "The crystal's structure or ground state is in some doubt; see the notes after the results.", "values": {"is_altermagnet": false, "largest_spin_moment_within_a_sphere_μB": 3.34}, "structure": {"cell": {"a": 3.624, "c": 14.968}, "sites": [["Fe", "2d", "1/3", "2/3", 0.0951], ["Ga", "2d", "1/3", "2/3", 0.6746], ["S", "1a", 0, 0, 0], ["S", "2d", "1/3", "2/3", 0.3937], ["S", "2d", "1/3", "2/3", 0.8216]], "relaxed_in": "r²SCAN+rVV10", "starting_structure": "a calculated one from the Materials Project"}, "ground_state": {"method": "r²SCAN+rVV10", "program": "dft", "energy_above_hull_meV_per_atom": 47, "magnetic_order": "antiferromagnetic", "kind_of_order_is_decided_in_this_method": false}, "notes_on_the_results": {"notes": ["In the calculated order, spins are opposed in 1/3 of the Fe–Fe pairs at 3.53 Å and in 2/3 at 3.62 Å. The real crystal's pattern can be another.", "It isn't an altermagnet, since a translation takes one spin's atoms to the other's, which makes the two spins' bands the same at every k-point.", "The remaining notes are on the crystal's structure and ground state.", "Another structure of this formula, one from the Materials Project in space group P6_3/mmc, lies 7 meV per atom below the crystal.", "The magnetic order is in doubt, since the runs that ranked the orders may have filled the orbitals differently.", "In its magnetic order, a distortion strains the crystal by up to 0.8% and shifts atoms by up to 0.07 Å, which is averaged out in the structure that is given. Before that averaging, Fe has 6 S at 2.40 to 2.60 Å."]}}